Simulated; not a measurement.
{"formula": "Ba3Bi6GeSe13", "space_group": "P2_1/m", "property": "electric field gradients and quadrupole couplings", "method": {"name": "r²SCAN+rVV10", "program": "dft", "known_error": "In our tests on 74 crystals, 83 quadrupole couplings of various elements lay typically 10% from the measured ones, and within 25% four times in five, though small ones can be far off."}, "notes": ["The gradients are for atoms at rest. Vzz is the tensor's principal value of largest size. A coupling is the size of eQVzz/h, for the isotope's tabulated quadrupole moment Q (Stone, IAEA, INDC(NDS)-0833, 2021, and for Bi arXiv:2503.19488). A site's number counts its element's sites in the structure's order. The gradients are calculated with harder PAW data than usual, which can change the gradients at elements other than Bi by about a tenth.", "Spin–orbit coupling is left out, which can move the gradients at and beside Bi. In our tests it moved some heavy elements' by next to nothing, and Bi's in Bi₂Se₃ by over half.", "The remaining notes are on the crystal's structure and ground state.", "The ground state's band edges weren't searched for again with spin–orbit coupling, so its gap with that may be too wide. The ground state's two gaps alone don't show whether spin–orbit coupling has inverted the bands.", "Without spin–orbit coupling, the gap in r²SCAN+rVV10 of a compound of Pb, Bi or Po can be far wider than the real one, as it is in PbTe and Bi₂Te₃.", "With spin–orbit coupling a gap in r²SCAN+rVV10 is usually too narrow, unless the bands are inverted, so it needn't be nearer the real one than the gap without."], "caution": "Some of these results are doubtful; see the notes after them.", "values": {"sites": {"Ba1": {"Vzz_1e21_V_per_m2": -4.62, "asymmetry": 0.17, "isotope": "137Ba", "quadrupole_coupling_size_MHz": 26.4, "highest_NQR_line_MHz": 13.2}, "Ba2": {"Vzz_1e21_V_per_m2": -3.06, "asymmetry": 0.65, "isotope": "137Ba", "quadrupole_coupling_size_MHz": 17.5, "highest_NQR_line_MHz": 9.33}, "Ba3": {"Vzz_1e21_V_per_m2": -3.3, "asymmetry": 0.28, "isotope": "137Ba", "quadrupole_coupling_size_MHz": 18.8, "highest_NQR_line_MHz": 9.54}, "Bi1": {"Vzz_1e21_V_per_m2": -16.1, "asymmetry": 0.17, "Vzz_axis": "at 17° to its shortest bond (to Se)", "isotope": "209Bi", "quadrupole_coupling_size_MHz": 165, "highest_NQR_line_MHz": 27.4}, "Bi2": {"Vzz_1e21_V_per_m2": 3.99, "asymmetry": 0.66, "Vzz_axis": "along c", "isotope": "209Bi", "quadrupole_coupling_size_MHz": 40.7, "highest_NQR_line_MHz": 6.54}, "Bi3": {"Vzz_1e21_V_per_m2": -29.8, "asymmetry": 0.0, "Vzz_axis": "towards a neighbouring Se", "isotope": "209Bi", "quadrupole_coupling_size_MHz": 305, "highest_NQR_line_MHz": 50.8}, "Bi4": {"Vzz_1e21_V_per_m2": -18.8, "asymmetry": 0.13, "Vzz_axis": "along c", "isotope": "209Bi", "quadrupole_coupling_size_MHz": 192, "highest_NQR_line_MHz": 32.0}, "Bi5": {"Vzz_1e21_V_per_m2": -17.3, "asymmetry": 0.04, "Vzz_axis": "towards a neighbouring Se", "isotope": "209Bi", "quadrupole_coupling_size_MHz": 176, "highest_NQR_line_MHz": 29.4}, "Bi6": {"Vzz_1e21_V_per_m2": -25.8, "asymmetry": 0.09, "Vzz_axis": "towards a neighbouring Se", "isotope": "209Bi", "quadrupole_coupling_size_MHz": 263, "highest_NQR_line_MHz": 43.9}, "Ge": {"Vzz_1e21_V_per_m2": -0.62, "asymmetry": 0.86, "isotope": "73Ge", "quadrupole_coupling_size_MHz": 2.95, "highest_NQR_line_MHz": 0.462}, "Se1": {"Vzz_1e21_V_per_m2": -17.5, "asymmetry": 0.01}, "Se2": {"Vzz_1e21_V_per_m2": 22.0, "asymmetry": 0.3}, "Se3": {"Vzz_1e21_V_per_m2": -17.9, "asymmetry": 0.6}, "Se4": {"Vzz_1e21_V_per_m2": -3.1, "asymmetry": 0.45}, "Se5": {"Vzz_1e21_V_per_m2": 15.4, "asymmetry": 0.16}, "Se6": {"Vzz_1e21_V_per_m2": -5.72, "asymmetry": 0.15}, "Se7": {"Vzz_1e21_V_per_m2": 8.23, "asymmetry": 0.95}, "Se8": {"Vzz_1e21_V_per_m2": 13.6, "asymmetry": 0.39}, "Se9": {"Vzz_1e21_V_per_m2": 7.67, "asymmetry": 0.15}, "Se10": {"Vzz_1e21_V_per_m2": -17.0, "asymmetry": 0.02}, "Se11": {"Vzz_1e21_V_per_m2": 26.0, "asymmetry": 0.27}, "Se12": {"Vzz_1e21_V_per_m2": -12.4, "asymmetry": 0.78}, "Se13": {"Vzz_1e21_V_per_m2": -24.6, "asymmetry": 0.38}}}, "structure": {"cell": {"a": 17.258, "b": 4.25, "c": 18.424, "beta": 90.49}, "sites": [["Ba", "2e", 0.0182, 0.25, 0.3432], ["Ba", "2e", 0.2403, 0.25, 0.1754], ["Ba", "2e", 0.7477, 0.25, 0.2665], ["Bi", "2e", 0.1744, 0.25, 0.5238], ["Bi", "2e", 0.402, 0.25, 0.9727], ["Bi", "2e", 0.4204, 0.25, 0.5796], ["Bi", "2e", 0.6695, 0.25, 0.6207], ["Bi", "2e", 0.8098, 0.25, 0.044], ["Bi", "2e", 0.9898, 0.25, 0.8831], ["Ge", "2e", 0.4863, 0.25, 0.253], ["Se", "2e", 0.1069, 0.25, 0.0351], ["Se", "2e", 0.1274, 0.25, 0.6648], ["Se", "2e", 0.2253, 0.25, 0.3584], ["Se", "2e", 0.268, 0.25, 0.8744], ["Se", "2e", 0.4022, 0.25, 0.7256], ["Se", "2e", 0.4604, 0.25, 0.4062], ["Se", "2e", 0.5136, 0.25, 0.0989], ["Se", "2e", 0.6232, 0.25, 0.7616], ["Se", "2e", 0.6855, 0.25, 0.9459], ["Se", "2e", 0.6945, 0.25, 0.4438], ["Se", "2e", 0.892, 0.25, 0.7679], ["Se", "2e", 0.9214, 0.25, 0.175], ["Se", "2e", 0.9251, 0.25, 0.5149]], "relaxed_in": "r²SCAN+rVV10", "starting_structure": "a guess, made by putting other elements into another crystal's structure, and relaxing or resizing it with learned potentials"}, "ground_state": {"method": "r²SCAN+rVV10", "program": "dft", "energy_above_hull_meV_per_atom": 9, "magnetic_order": "none"}, "notes_on_the_results": {"notes": ["By Löwdin's projections, Bi3's p orbital along the axis of Vzz holds 0.82 electrons, and the two across it 0.76 each on average; Bi4's p orbital along the axis of Vzz holds 0.81 electrons, and the two across it 0.77 each on average; Bi6's p orbital along the axis of Vzz holds 0.82 electrons, and the two across it 0.76 each on average. These counts move charge from anions to cations, so they compare only between sites with like neighbours, and to about 0.03 electron. In our tests an imbalance of under 0.2 electron followed the gradient poorly.", "Where the asymmetry is near 1, Vzz's sign and axis say little."]}, "run_times": {"this_property": ["r²SCAN+rVV10 single point with electric field gradients (46 atoms, 32 k-points, 800 eV cutoff): 10 min on 16 vCPUs (Intel Xeon).", "r²SCAN+rVV10 single point (46 atoms, 32 k-points): 2.1 min on 16 vCPUs (Intel Xeon).", "Together these used 3.2 vCPU-hours."]}}